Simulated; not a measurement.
{"step": "CHCHC(O)CHCCHC* + O* → CCHC(O)CHCCHC* + OH*", "face": "Ru(0001)", "about": "Part of a network of reactions for the thermal atomic layer deposition of Ru on itself. The slab was cut from the crystal at rev-vdW-DF2's lattice (a = 2.711, c = 4.276 Å), and is 6.4 Å thick, with its lowest 50% of atoms held. In rev-vdW-DF2's tests of this slab with Cl, CO and an adatom, a finer k-mesh than the energies' moved an energy of adsorption by up to 0.01 eV (0.5%), a wider cell (where the site was the same) by 0.01 eV (0.6%), and more held layers by 0.07 eV (3.3%), where the percentages are of those energies' mean size.", "method": "Plane-wave PAW DFT in our DFT code. rev-vdW-DF2 made the structures and vibrations, from starts that learned potentials proposed, and r²SCAN+rVV10, optB88-vdW and RPBE are single points on those structures. optB88-vdW is close kin to rev-vdW-DF2, so their agreement shows little, and RPBE has no dispersion, so it binds large fragments too weakly. A star marks what is adsorbed. Each fragment is alone in its cell on a clean face, where a film that grows is crowded and rough. Energies are electronic, with no zero-point energy unless they say so. The slab is Ru64, with its lowest 32 atoms held, in a cell of 1.02 nm² by 22.5 Å, with a dipole correction. Its k-mesh is 2×2 shifted for structures and 3×3 shifted for energies, which are extrapolated from a Gaussian smearing of 0.2 eV. Each energy had a search for lower electronic states. rev-vdW-DF2's also tested for a magnet, and the other methods have spin only where it found one. Wavenumbers are with the slab held still, so by the reduced mass the stretch of a bond to one of its atoms is too low, by up to about half where that atom is much the lighter. Reactants and products are each at their lowest found, and apart, from runs that aren't among those timed here. Atoms count as bonded within 1.22 times the sum of their covalent radii plus 0.1 Å, and hollows of different stacking aren't told apart.", "search": "The learned potential PET-MAD began 18 scans and 40 guesses with the bonds half made, and refined the lowest, which it also tried at 24 other places. Another learned potential climbed from 32 copies of the lowest tops. DFT tried 1 of the lowest paths, and a lower one may exist. Moves between sites and conformers are taken to be faster than the step. One calculator jumped between all these structures, which is the likely cause of any warning on its trajectory's energy.", "known_errors": ["Against 15 barriers of small molecules on Ru, Rh, Ir and NiAl, derived from measurements (three are those of functionals that match molecular beams, one of them RPBE), the mean absolute error was 0.41 eV (46% of the mean size) in rev-vdW-DF2, 0.50 (55%) in r²SCAN+rVV10, 0.35 (39%) in optB88-vdW and 0.16 (18%) in RPBE. On average rev-vdW-DF2 put the 7 from the gas 0.56 eV (77%) too low, the 5 splittings on the surface 0.29 eV (31%) too low and the 3 recombinations 0.28 eV (22%) too high. In rev-vdW-DF2, 29 differences between them of over 0.2 eV (0.87 on average) were 58% off, and 86% had the right sign. So rev-vdW-DF2 missed our pass mark (0.2 eV and 25%, with differences under 50% off and 85% right in sign). RPBE met it. Trends between faces are barely tested. No measured case had a halogen, a precursor or a large ligand, or was on Mo or a silicide.", "A random 162 steps were searched again on PET-MAD alone, about three times as hard and from another seed. In rev-vdW-DF2 its top was over 0.1 eV lower (about 14% of a typical barrier) in 24, and that much higher in 11. Only 10 of the lower ones were converged saddles that lead to the products, and those were at most 0.5 eV lower.", "As a test of the program alone, VASP made r²SCAN+rVV10 single points on the same structures for 1099 steps of smaller fragments without spin. Its barriers differed from our DFT code's by a mean 0.004 eV (0.6% of their mean size), and by at most 0.03."], "outcome": "The top is a saddle that was converged on DFT's forces, with a negative curvature along its mode. DFT relaxations from its two sides gave the structures before and after it. Those could stop at 0.05 eV/Å, so either may be a shelf and no true minimum.", "top_above_the_reactants_eV": {"rev-vdW-DF2": 1.44, "r²SCAN+rVV10": 1.56, "optB88-vdW": 1.49, "RPBE": 1.44, "range": "0.12 eV, 8% of their mean size (0.12 eV without RPBE)"}, "reaction_energy_eV": {"rev-vdW-DF2": 0.38, "r²SCAN+rVV10": 0.41, "optB88-vdW": 0.38, "RPBE": 0.33, "range": "0.08 eV, 21% of their mean size (0.03 eV without RPBE)", "signs": "agree"}, "rates": {"about": "By transition-state theory, at kT/h over the highest in free energy of the top and the two sides, with no tunnelling, diffusion or count of equivalent paths. Where two fragments meet, a constant is per site, and is to be multiplied by both coverages. The adsorbate's atoms vibrate harmonically on a rigid slab, with imaginary modes and those under 50 cm⁻¹ raised to that, which understates the entropy of what is loosely bound.", "°C": [200, 300, 400], "forward": {"rev-vdW-DF2_zero_point_change_to_the_top_eV": -0.13, "rev-vdW-DF2_prefactor_over_the_top_at_300_°C_per_s": "1.4e+13", "log10_rate_constant_per_s": {"rev-vdW-DF2": [-0.9, 1.6, 3.4], "r²SCAN+rVV10": [-2.1, 0.6, 2.5], "optB88-vdW": [-1.4, 1.2, 3.1], "RPBE": [-0.9, 1.6, 3.4], "range": [1.2, 1.0, 0.9], "range_without_RPBE": [1.2, 1.0, 0.9]}}, "backward": {"rev-vdW-DF2_zero_point_change_to_the_top_eV": -0.14, "rev-vdW-DF2_prefactor_over_the_top_at_300_°C_per_s": "4.5e+12", "log10_rate_constant_per_s": {"rev-vdW-DF2": [2.8, 4.5, 5.7], "r²SCAN+rVV10": [1.9, 3.8, 5.1], "optB88-vdW": [2.3, 4.1, 5.4], "RPBE": [2.3, 4.1, 5.4], "range": [0.9, 0.7, 0.6], "range_without_RPBE": [0.9, 0.7, 0.6]}}}, "in_rev-vdW-DF2": {"apart": {"CHCHC(O)CHCCHC*": "C to 3 Ru (×3); C to 1 Ru (×4); O to 1 Ru; H to 1 Ru", "O*": "O to 3 Ru", "CCHC(O)CHCCHC*": "C to 3 Ru (×3); C to 1 Ru (×4); O to 1 Ru", "OH*": "O to 3 Ru"}, "along_the_path": {"before": {"eV_against_the_top_on_the_structures_mesh": -1.14, "parting_C11–H12_Å": 1.12, "forming_H12–O13_Å": 2.32, "bonded": "C to 3 Ru (×3); C to 1 Ru (×4); O to 1 Ru; O to 3 Ru"}, "top": {"eV_against_the_top_on_the_structures_mesh": 0.0, "parting_C11–H12_Å": 1.51, "forming_H12–O13_Å": 1.29, "bonded": "C to 3 Ru (×3); C to 1 Ru (×4); O to 1 Ru; H to 1 Ru; O to 3 Ru"}, "after": {"eV_against_the_top_on_the_structures_mesh": -1.07, "parting_C11–H12_Å": 4.53, "forming_H12–O13_Å": 0.97, "bonded": "C to 3 Ru (×3); C to 1 Ru (×4); O to 1 Ru; O to 3 Ru"}}, "at_the_top": {"bonds_to_the_slab_Å": {"C1–Ru(s)": [2.01, 2.04, 2.08], "C2–Ru(s)": [2.18], "C4–Ru(s)": [2.08, 2.26, 2.53], "C5–Ru(s)": [2.18], "C7–Ru(s)": [2.5], "O8–Ru(s)": [2.18], "C9–Ru(s)": [2.14], "C11–Ru(s)": [2.02, 2.1, 2.15], "H12–Ru(s)": [1.92], "O13–Ru(s)": [2.05, 2.14, 2.17]}, "own_bonds_Å": {"C1–C2": 1.45, "C2–C4": 1.45, "C4–C5": 1.46, "C5–C7": 1.47, "C7–O8": 1.31, "C7–C9": 1.48, "C9–C11": 1.44}, "bader_charge_e": -2.31, "bader_charges_e": {"C1": -0.5, "C2": -0.08, "C4": -0.23, "C5": -0.13, "C7": 0.66, "O8": -1.06, "C9": -0.11, "C11": -0.53, "O13": -0.93}, "work_function_eV": {"clean": 5.3, "with_it": 4.91}, "d_band_centre_of_the_bonded_atoms_when_clean_eV": -1.46, "largest_move_of_a_slab_atom_Å": 0.19, "wavenumbers_cm-1": "1628i 147 218 257 275 284 307 337 410 412 436 462 464 471 478 502 524 533 572 621 684 762 779 815 825 866 1049 1098 1113 1119 1191 1217 1243 1264 1313 1398 3005 3015 3051", "structure_Å": "C1 0.00 0.00 1.27; C2 1.12 -0.41 2.09; H3 1.01 -1.18 2.87; C4 2.44 0.07 1.72; C5 3.68 -0.59 2.11; H6 3.65 -1.52 2.70; C7 4.98 0.08 2.08; O8 6.10 -0.61 2.19; C9 5.04 1.56 2.09; H10 5.80 2.02 2.73; C11 4.00 2.29 1.42; H12 3.33 3.59 1.79; O13 2.58 4.58 1.43; Ru(s) 1.35 -0.90 -0.02; Ru(s) -0.03 1.61 0.08; Ru(s) -1.44 -0.88 0.13; Ru(s) 4.02 -0.87 -0.02; Ru(s) 2.63 1.46 0.18; Ru(s) 6.74 -0.83 0.12; Ru(s) 5.41 1.54 -0.02; Ru(s) 4.09 3.88 0.04; Ru(s) 1.25 3.83 0.07; Ru(s) 2.71 6.24 0.09"}}, "run_times": ["a search for a fragment's poses with the learned potential PET-MAD (76 atoms): 202 s on 16 vCPUs (AMD EPYC).", "a search for a step's saddles with the learned potential PET-MAD (77 atoms): 944 s on 16 vCPUs (AMD EPYC).", "rev-vdW-DF2 search for a saddle and its ends in our DFT code, with the learned potential PET-MAD choosing the steps (77 atoms): 447 s on 16 vCPUs (AMD EPYC).", "rev-vdW-DF2 relaxation of a slab in our DFT code (64 atoms): 29 s on 16 vCPUs (AMD EPYC).", "rev-vdW-DF2 single point on a slab in our DFT code, with a search for lower electronic states, 3 runs (64 to 77 atoms): 16 to 310 s each on 16 vCPUs (AMD EPYC).", "r²SCAN+rVV10 single point on a slab in our DFT code, with a search for lower electronic states, 2 runs (64 to 77 atoms): 130 to 163 s each on 16 vCPUs (AMD EPYC).", "optB88-vdW single point on a slab in our DFT code, with a search for lower electronic states, 2 runs (64 to 77 atoms): 32 to 43 s each on 16 vCPUs (AMD EPYC).", "RPBE single point on a slab in our DFT code, with a search for lower electronic states, 2 runs (64 to 77 atoms): 24 to 32 s each on 16 vCPUs (AMD EPYC).", "searches for saddles and their ends with a learned potential, and not DFT (77 atoms): 13 s on one shared H100.", "rev-vdW-DF2 force constants of an adsorbate by finite differences in our DFT code, 3 runs (77 atoms): 284 to 408 s each on 16 vCPUs (AMD EPYC)."]}